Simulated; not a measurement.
{"formula": "PtGeO4", "space_group": "C2/m", "property": "Seebeck coefficient against doping and temperature", "of": {"carriers": "electrons"}, "method": {"name": "Boltzmann equation at a constant relaxation time, on HSE06's bands with spin–orbit coupling, as our own script fitted them to its levels and r²SCAN's", "program": "The DFT code and BoltzTraP2 26.3.1", "known_error": "In our only tests with gaps over 1 eV in r²SCAN, on three oxides and TiCoSb, whose gaps reach 2.2 eV, it fell short of all 14 measured coefficients, typically by a third."}, "notes": ["BoltzTraP2 interpolated the bands from 479 k-points that symmetry leaves distinct, and misses further points near the edges by about 1 meV.", "Each mass is that of one parabolic band with as many electrons and the same conductivity or Seebeck coefficient.", "The values without an axis are for grains of all orientations side by side. In so low a symmetry the axes are the conductivity's principal ones, which are found anew at each doping and temperature.", "While one sign of carrier conducts, the coefficient depends on how the relaxation time changes with energy, and not on its length. The second set of values has scattering in proportion to the density of states, which in doped crystals missed measurements by more, nearly always falling short, and sometimes had the wrong sign.", "Doping only moves the Fermi level in the static crystal's bands, which is crude at 10²¹ per cm³. Phonon drag and polarons are left out, and whether the crystal can be so doped or so heated isn't calculated.", "The remaining notes are on the crystal's structure and ground state.", "In our tests on compounds of Rh, Ir, Pd, Pt or Au with oxygen or a halogen, the gap in r²SCAN+rVV10 was typically 30 to 50% narrower than HSE06's, which may itself be too wide."], "structure": {"cell": {"a": 10.161, "b": 2.978, "c": 5.186, "beta": 121.25}, "sites": [["Pt", "2a", 0, 0, 0], ["Ge", "2d", 0, 0.5, 0.5], ["O", "4i", 0.1098, 0, 0.4546], ["O", "4i", 0.3899, 0, 0.0705]], "relaxed_in": "r²SCAN+rVV10", "starting_structure": "a calculated one from the Alexandria database"}, "values": {"net_doping_per_cm3": [1e+18, 1e+19, 1e+20, 1e+21], "seebeck_coefficient_microvolt_per_K": {"300 K": [-481, -286, -115, -45], "600 K": [-577, -380, -195, -96], "900 K": [-652, -455, -267, -138]}, "seebeck_coefficient_with_scattering_by_density_of_states_microvolt_per_K": {"300 K": [-428, -236, -76, 16], "600 K": [-516, -319, -135, 1], "900 K": [-569, -372, -180, -26]}, "seebeck_coefficient_by_axis_microvolt_per_K": {"best conducting": {"300 K": [-481, -286, -116, -45], "600 K": [-579, -382, -197, -94], "900 K": [-653, -455, -267, -135]}, "second": {"300 K": [-481, -286, -115, -47], "600 K": [-578, -380, -196, -101], "900 K": [-656, -458, -270, -147]}, "third": {"300 K": [-477, -282, -110, -37], "600 K": [-568, -371, -185, -91], "900 K": [-641, -443, -255, -136]}}, "conductivity_over_relaxation_time_1e18_per_ohm_m_s": {"300 K": [0.039, 0.38, 3.7, 28], "600 K": [0.036, 0.36, 3.5, 27], "900 K": [0.032, 0.32, 3.1, 25]}, "conductivity_over_relaxation_time_by_axis_1e18_per_ohm_m_s": {"best conducting": {"300 K": [0.072, 0.72, 6.9, 54], "600 K": [0.067, 0.67, 6.5, 52], "900 K": [0.061, 0.6, 5.9, 48]}, "second": {"300 K": [0.032, 0.32, 3.1, 23], "600 K": [0.03, 0.3, 2.9, 23], "900 K": [0.027, 0.27, 2.6, 22]}, "third": {"300 K": [0.012, 0.12, 1.1, 6.4], "600 K": [0.01, 0.1, 0.97, 6.4], "900 K": [0.0088, 0.088, 0.83, 6.1]}}, "fermi_level_above_the_conduction_band_bottom_eV": {"300 K": [-0.08, -0.02, 0.08, 0.32], "600 K": [-0.22, -0.1, 0.05, 0.29], "900 K": [-0.38, -0.2, -0.01, 0.25]}, "conductivity_mass_in_electron_masses": {"300 K": [0.73, 0.73, 0.76, 1.0], "600 K": [0.78, 0.79, 0.81, 1.0], "900 K": [0.88, 0.88, 0.91, 1.1]}, "seebeck_mass_in_electron_masses": {"300 K": [0.91, 0.91, 0.92, 1.5], "600 K": [0.96, 0.96, 0.99, 1.7], "900 K": [1.1, 1.1, 1.2, 1.8]}, "highest_power_factor_over_relaxation_time_1e10_W_per_m_K2_s": {"300 K": 5.6, "600 K": 25, "900 K": 48}, "doping_at_that_power_factor_per_cm3": {"300 K": 1e+21, "600 K": 1e+21, "900 K": 1e+21}, "seebeck_coefficient_at_that_power_factor_microvolt_per_K": {"300 K": -45, "600 K": -96, "900 K": -138}, "with_a_coefficient_of_at_least_100_microvolt_per_K": {"highest_power_factor_over_relaxation_time_1e10_W_per_m_K2_s": {"300 K": 5.0, "600 K": 20}, "doping_at_that_power_factor_per_cm3": {"300 K": 7e+19, "600 K": 7e+20}, "seebeck_coefficient_at_that_power_factor_microvolt_per_K": {"300 K": -136, "600 K": -100}}, "gap_of_these_bands_eV": 3.59}, "ground_state": {"method": "r²SCAN+rVV10", "program": "dft", "energy_above_hull_meV_per_atom": 119, "magnetic_order": "none"}, "notes_on_the_results": {"notes": ["The bands are r²SCAN's, corrected by a fit to HSE06's own levels at 77 k-points. Near the edges the fit misses a point that is left out of it by about 3 meV, on average.", "The bands have a gap of 3.59 eV, against a gap of 2.27 eV in r²SCAN with spin–orbit coupling.", "Within 0.3 eV of their bottom, the conduction bands have minima at the zone-boundary point k = (0, 0, 0.5) (one valley). Here k is in the reciprocal axes of the conventional cell. Valleys with a barrier of under 15 meV between them count as one.", "The highest power factor is sought among the dopings of 10¹⁷ to 10²¹ per cm³ that give the coefficient the carriers' own sign, and leave the Fermi level within 0.5 eV of the gap. At 300, 600 and 900 K it is still rising at one of those limits. At 300 and 600 K its coefficient is under 100 μV/K in size, so the carriers' own conduction of heat would leave a poor thermoelectric."]}, "run_times": {"this_property": ["r²SCAN single point, 2 runs (6 atoms): 5 s (135 k-points) and 8 s (560 k-points) on 4 vCPUs (AMD EPYC).", "r²SCAN single point with band energies, 2 runs (6 atoms, 135 k-points): 6 s (bands at 15 k-points) and 10 s (bands at 216 k-points) on 4 vCPUs (AMD EPYC).", "r²SCAN+SOC single point with band energies, 4 runs (6 atoms, 135 k-points): from 9 s (bands at 153 k-points) to 15 s (bands at 156 k-points) on 16 vCPUs, summing to 44 s.", "r²SCAN+SOC single point with band energies, 2 runs (6 atoms, 135 k-points): 7 s (bands at 18 k-points) and 10 s (bands at 29 k-points) on 4 vCPUs (AMD EPYC).", "Gaussian-process model of a hybrid's correction to the bands, 3 runs: 2 s each on 4 vCPUs (AMD EPYC), summing to 6 s.", "HSE06+SOC single point with band energies, 2 runs (6 atoms, 80 k-points, light settings): 14 s (bands at 28 k-points) and 17 s (bands at 20 k-points) on 16 vCPUs (AMD EPYC).", "BoltzTraP2, band interpolation and Boltzmann transport (6 atoms, 5 bands, 479 irreducible k-points): 13 s on 4 vCPUs (AMD EPYC).", "BoltzTraP2, band interpolation and search for valleys (6 atoms, 5 bands, 479 irreducible k-points): 7 s on 4 vCPUs (AMD EPYC).", "Together these used 25 vCPU-minutes."]}}